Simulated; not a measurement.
{"material": "C2/c Ta₂O₅(100) on P4/mmm TiAl(101)", "what": "A dielectric film's permittivity, and the inverse capacitance of its ideal interface, calculated in r²SCAN+rVV10", "check_against_measurements": "The interface capacitance from this method failed its check against measurements, so it is only an ideal, abrupt interface's and shouldn't be taken for a real device's. On six measured capacitors it did worse than guessing, being about 60 m²/F too low for two of amorphous Al₂O₃, for which sapphire stood in, and from 7 too low to 9 too high for the others. The permittivities were far better than guessing, but also missed the bars that were set beforehand: the static one through a few crystals with soft modes, and the electronic one narrowly.", "cell": {"method": "Both lattices are from r²SCAN+rVV10 in VASP, and the electrode is strained to fit the film. This is the pair's smallest fit, whose faces needn't be those that would grow. The learned potential PET-MAD, with D3's dispersion, relaxed 32 placings and chose the endings and how the two lie. r²SCAN+rVV10 in our DFT code then relaxed the stack to 0.01 eV/Å, within any symmetry that it nearly had, and with the electrode's last 3 Å held where that potential left it. The DFT runs have no spin. It wasn't searched for unstable modes, and nothing tests whether the two would react.", "film": {"bulk_lattice_lengths_A": [12.798, 4.838, 5.511], "atoms": 56, "thickness_between_outer_atoms_A": 23.7, "plane_at_the_interface_before_relaxing": "2 O"}, "electrode": {"bulk_lattice_lengths_A": [2.806, 2.806, 4.061], "atoms": 20, "thickness_between_outer_atoms_A": 9.5, "plane_at_the_interface_before_relaxing": "2 Ti and 2 Al", "strain_in_the_plane": "−1.8% and −2.0%"}, "shortest_distance_across": "1.94 Å, from the electrode's Ti to the film's O"}, "warnings": ["This is the B form of Ta₂O₅, which is made under pressure, and not the form of usual films."], "with_frozen_ions": {"method": "r²SCAN+rVV10, with electrons and then holes drawn in by a charged sheet over the film. The ions are frozen.", "program": "our DFT code", "no_value": "The gate changed the filling of the film's own levels by more than our limit, which is 2% of the added carriers, with both electrons and holes. That says nothing of a real stack's leakage, since this functional's gaps are too narrow and the levels may belong to the film's cut faces."}, "bulk_crystal": {"method": "The dielectric response of the film's bulk crystal in r²SCAN+rVV10, along the film's normal, at 0 K and in a fixed cell", "program": "our DFT code", "known_error": "Against measurements, the electronic value was 5% too high on average (41 crystals). The static one was a median of 5% off (43), but up to 60% too high where a mode is soft, and over three times too high in rutile.", "pressure_at_this_lattice_GPa": 0.1, "static_permittivity": 28.0, "electronic_permittivity": 5.12}, "structure": {"about": "As relaxed above. The first 56 atoms are the film's.", "cell_in_the_plane_A": [[4.838, 0.0], [0.0, 5.511]], "symbols": "O O Ta Ta O O O O O O Ta Ta O O O O Ta Ta O O O O O O Ta Ta O O O O Ta Ta O O O O O O Ta Ta O O O O Ta Ta O O O O O O Ta Ta O O Ti Al Ti Al Ti Al Ti Al Ti Al Ti Al Ti Al Ti Al Ti Al Ti Al", "positions_A": "2.60 3.47 41.20; 2.30 0.71 41.20; 3.52 1.96 40.40; 1.37 4.71 40.40; 4.73 0.44 40.36; 0.17 3.20 40.36; 1.97 4.81 38.61; 2.93 2.05 38.61; 0.31 1.17 37.26; 4.59 3.93 37.26; 1.25 5.15 36.87; 3.64 2.40 36.87; 2.10 3.36 36.06; 2.80 0.60 36.06; 0.38 5.05 34.95; 4.52 2.30 34.95; 1.22 3.25 34.14; 3.68 0.49 34.14; 2.17 1.72 33.76; 2.73 4.48 33.76; 4.39 0.87 32.41; 0.50 3.62 32.41; 2.72 2.77 31.06; 2.17 0.01 31.06; 3.68 1.24 30.68; 1.21 3.99 30.68; 4.51 4.95 29.86; 0.38 2.19 29.86; 2.80 1.13 28.76; 2.09 3.89 28.76; 3.63 4.84 27.94; 1.26 2.09 27.94; 4.58 3.31 27.56; 0.31 0.56 27.56; 1.97 2.46 26.21; 2.91 5.22 26.21; 0.31 4.36 24.87; 4.59 1.60 24.86; 1.26 2.84 24.48; 3.64 0.08 24.48; 2.10 1.04 23.66; 2.79 3.79 23.66; 0.37 2.73 22.56; 4.52 -0.03 22.56; 1.22 0.94 21.76; 3.68 3.70 21.73; 2.18 4.93 21.34; 2.71 2.18 21.34; 4.40 4.04 19.99; 0.43 1.29 20.05; 2.62 0.35 18.49; 2.15 3.12 18.51; 3.63 4.27 18.25; 1.15 1.52 18.31; 4.61 2.68 17.46; 0.16 -0.02 17.47; 3.33 0.10 6.14; 0.92 1.48 6.00; 0.07 0.11 8.44; 2.49 1.48 8.41; 1.65 0.10 10.75; 4.07 1.48 10.73; 3.25 0.09 13.03; 0.82 1.47 13.10; 4.81 0.04 15.54; 2.35 1.46 15.30; 3.33 2.86 6.14; 0.92 4.23 6.00; 0.07 2.86 8.44; 2.49 4.24 8.41; 1.65 2.86 10.75; 4.07 4.23 10.73; 3.24 2.85 13.03; 0.83 4.22 13.11; 4.78 2.83 15.53; 2.41 4.22 15.32"}, "run_times": ["structure search with the learned potential PET-MAD and D3 (76 atoms): 158 s on 16 vCPUs (AMD EPYC).", "r²SCAN+rVV10 relaxation of the stack in our DFT code (76 atoms): 1,799 s on 16 vCPUs (AMD EPYC).", "r²SCAN+rVV10 gating of the stack with frozen ions in our DFT code, 2 runs (76 atoms): 438 to 478 s each on 16 vCPUs (AMD EPYC).", "r²SCAN+rVV10 dielectric response of the bulk crystal in our DFT code (14 atoms): 169 s on 16 vCPUs (AMD EPYC)."]}